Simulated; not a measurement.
{"formula": "YMg4Ir", "space_group": "Pmma", "property": "electric field gradients and quadrupole couplings", "method": {"name": "r²SCAN", "program": "dft", "known_error": "These runs use's own PAW data, which differ from the ground state's."}, "notes": ["The gradients are for atoms at rest. Vzz is the tensor's principal value of largest size. A coupling is the size of eQVzz/h, for the isotope's tabulated quadrupole moment Q (Stone, IAEA, INDC(NDS)-0833, 2021). A site's number counts its element's sites in the structure's order.", "Spin–orbit coupling is left out, which can move the gradients at and beside Ir. In our tests it moved some heavy elements' by next to nothing, and Bi's in Bi₂Se₃ by over half."], "caution": "Some of these results are doubtful; see the notes after them.", "values": {"sites": {"Y": {"Vzz_1e21_V_per_m2": 6.02, "asymmetry": 0.63}, "Mg1": {"Vzz_1e21_V_per_m2": -3.77, "asymmetry": 0.05, "isotope": "25Mg", "quadrupole_coupling_size_MHz": 18.2, "highest_NQR_line_MHz": 5.45}, "Mg2": {"Vzz_1e21_V_per_m2": 1.61, "asymmetry": 0.04, "isotope": "25Mg", "quadrupole_coupling_size_MHz": 7.75, "highest_NQR_line_MHz": 2.32}, "Mg3": {"Vzz_1e21_V_per_m2": 1.67, "asymmetry": 0.33, "isotope": "25Mg", "quadrupole_coupling_size_MHz": 8.06, "highest_NQR_line_MHz": 2.37}, "Ir": {"Vzz_1e21_V_per_m2": -10.6, "asymmetry": 0.47, "Vzz_axis": "along a", "isotope": "191Ir", "quadrupole_coupling_size_MHz": 208, "highest_NQR_line_MHz": 108}}}, "structure": {"cell": {"a": 8.459, "b": 4.286, "c": 7.319}, "sites": [["Y", "2e", 0.25, 0, 0.4092], ["Mg", "2a", 0, 0, 0], ["Mg", "2f", 0.25, 0.5, 0.0404], ["Mg", "4j", 0.0677, 0.5, 0.6964], ["Ir", "2e", 0.25, 0, 0.7844]], "relaxed_in": "r²SCAN", "starting_structure": "a guess, made by putting other elements into a known structure and scaling its cell"}, "ground_state": {"method": "r²SCAN", "program": "dft", "energy_above_hull_meV_per_atom": 42, "magnetic_order": "none"}, "notes_on_the_results": {"notes": ["By Löwdin's projections in the DFT code, Ir's d orbitals hold 8.69 electrons, and dxy + dx²−y² − (dxz + dyz)/2 − dz² is −0.04, with z along the axis of Vzz. These counts move charge from anions to cations, so they compare only between sites with like neighbours, and to about 0.03 electron. A positive imbalance makes Vzz more positive, but uneven p orbitals, which aren't counted, often outweigh it.", "The gradient at Ir is less sure than the known error says.", "At Y, Mg1, Mg2 and Mg3, a coarser mesh of k-points may change the gradient by up to a quarter, or by 0.04 × 10²¹ V/m² where it is small."]}, "run_times": {"this_property": ["r²SCAN single point with electric field gradients (12 atoms, 720 k-points): 2.2 min on 4 vCPUs (Intel Xeon).", "r²SCAN single point with electric field gradients on a coarser k-mesh as a check (12 atoms, 320 k-points): 55 s on 4 vCPUs (Intel Xeon).", "r²SCAN single point (12 atoms, 320 k-points): 28 s on 4 vCPUs (AMD EPYC).", "Together these used 15 vCPU-minutes."]}}